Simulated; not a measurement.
{"formula": "Cu6MnO8", "space_group": "Fm-3m", "property": "magnetic ground state among collinear orders", "method": {"name": "r²SCAN+U (U = 1.7 eV on Mn)", "program": "dft", "known_error": "On oxides and halides with a U in our tests, it told rightly whether a magnet has a net moment or is an antiferromagnet in 158 of 184, missed measured ordered moments by 0.3 μB on average, and gave an order to 10 of 11 that really have none. Its competing phases and elements may have used any of our builds. Put on one zero, their energies agreed within 0.13 meV per atom in nine of ten, but about one magnetic run in fifty ended in another state."}, "notes": ["The moments are spins alone, and a site's is that within a sphere whose radius is about 0.4 of its atom's shortest bond.", "Moments that are too large can reverse the polarisation's sign, as they do in iron.", "r²SCAN binds monovalent Cu in oxides too weakly against divalent Cu and the metal, by about 0.1 eV for each Cu atom in our test against measurement. So it makes Cu₂O unstable against CuO and Cu, though the real one is stable."], "caution": "Some of these results are doubtful; see the notes after them.", "values": {"magnetic_order": "ferrimagnetic", "kind_of_order_is_decided_in_this_method": true, "net_moment_μB_per_formula_unit": 2.26, "magnetisation_T": 0.14, "site_moments_μB": {"Cu": [0.35, -0.31, -0.36], "Mn": 4.03, "O": [-0.07, -0.13]}, "spin_polarisation_at_fermi_level_percent": -5}, "structure": {"cell": {"a": 9.049}, "sites": [["Cu", "24d", 0, 0.25, 0.25], ["Mn", "4a", 0, 0, 0], ["O", "32f", 0.1408, 0.1408, 0.1408]], "relaxed_in": "r²SCAN+U (U = 1.7 eV on Mn)", "starting_structure": "a calculated one from the Materials Project"}, "ground_state": {"method": "r²SCAN+U", "program": "dft", "energy_above_hull_meV_per_atom": 79}, "notes_on_the_results": {"notes": ["By their coarse meshes of k-points, the list's energies can be several meV off.", "The polarisation is averaged over about 0.1 eV, and is negative since it favours the minority spin.", "This is the lowest state found from 17 collinear starts. The list's distances and energies, per Mn, are from rougher runs with fewer k-points, on the structure relaxed from parallel spins. With the two compared states relaxed and with the full k-points, the best other state whose large spins aren't parallel lies 122 meV per Mn higher. The list leaves out further states, from +94 up.", "In its magnetic order, a distortion strains the crystal by up to 1.0% and shifts atoms by up to 0.02 Å, which is averaged out in the structure that is given. Before that averaging, Mn has 8 O (4 at 2.19 and 4 at 2.23 Å).", "The electrons with a U may settle in several states, and this is the lowest that a search found in this cell.", "The crystal comes out as a metal with its U, which suits insulators: a U favours moments, and an order of charges or orbitals that would open a gap can be missed."]}}